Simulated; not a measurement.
{"formula": "ThPtIn", "space_group": "P-62m", "property": "Bader charges", "method": {"name": "r²SCAN, with Bader's analysis of the density", "program": "our DFT code", "known_error": "In our tests on over 100 crystals, our DFT code's and VASP's mean charges of an element differed by 0.01 e in the median, and by about 0.3 e at most, in perchlorates, where our DFT code's match a calculation with all the electrons."}, "notes": ["Sites are numbered by element in the order of the structure's list, and are given only where an element's atoms differ by 0.05 e or more.", "A Bader charge is not an oxidation state: in a salt it's usually smaller, and in an alloy it also counts how the atoms share the space.", "Our own script averages the atoms' charges, and gives any maximum of the density on a bond between two like atoms of a non-metal or metalloid to those atoms.", "Electrons between the atoms, as in an electride, count as an atom's unless the density has a maximum there.", "The values leave out spin–orbit coupling."], "structure": {"cell": {"a": 7.6, "c": 4.192}, "sites": [["Th", "3f", 0.413, 0, 0], ["Pt", "1a", 0, 0, 0], ["Pt", "2d", "1/3", "2/3", 0.5], ["In", "3g", 0.7528, 0, 0.5]], "relaxed_in": "r²SCAN", "starting_structure": "a calculated one from the Open Quantum Materials Database"}, "values": {"mean_charges_e": {"Th": 1.78, "Pt": -1.83, "In": 0.05}, "charges_of_unlike_sites_e": {"Pt1": -1.65, "Pt2": -1.91}, "mean_basin_volumes_Å3": {"Th": 22.6, "Pt": 26.5, "In": 20.7}}, "ground_state": {"method": "r²SCAN", "program": "our DFT code", "energy_above_hull_meV_per_atom": 0, "magnetic_order": "none"}, "run_times": {"this_property": ["Our DFT code, r²SCAN single point with Bader charges (9 atoms, 588 k-points): 41 s on 4 vCPUs (AMD EPYC)."]}}